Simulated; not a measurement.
{"material": "amorphous SiO₂/largely crystalline HfO₂ with an oxide layer of 75% Zr and 25% B", "family": "dipole layers between amorphous silica and largely crystalline hafnia", "design": {"dopant": "B", "codopant": "Zr", "share": 75}, "added_cations_1e14_per_cm2": {"B": 1.81, "Zr": 5.44}, "method": "Learned potentials made this structure. NEP89 quenched the two films, and PET-MAD relaxed them, and then, with every mass set to 25 u, melted the middle of the stack at 5000 K, held it at 3200 K for 4.5 ps, cooled it to 1400 K in 9 ps and then to 100 K, and relaxed it. r²SCAN at 500 eV (PAW, Γ point, dipole correction) then relaxed it for up to 12 steps, towards 0.12 eV/Å. Atoms tagged 0 stayed where the potentials put them, and those tagged 2 moved as one body. The undoped stacks' and crystalline oxides' values were calculated beforehand in the DFT code, with the same PAW files. A threshold shift is the vacuum step of a blank, which is the same stack with a layer of HfO₂, less this stack's.", "check_against_measurements": "This method missed its check: for six elements, differences between mean shifts were 0.32 V off, where 0.25 was allowed and predicting no change gives 0.44. That supports a large change's direction, and not its size. The other quantities are unchecked. No measured shift was compared for B. No measured shift was compared for Zr.", "limits": "There is no silicon channel, gate metal or fixed charge, and the layer was put at the interface by hand. The potentials have no explicit long-range electrostatics. PET-MAD's energies favour large dipoles more than r²SCAN's do, so it probably exaggerates differences between layers. The slab's free faces can set its gap. The melt's height is fixed by an assumed volume for each oxide, which the added thickness mostly repeats.", "note": "This is one small glass. Its step scatters from glass to glass by 0.6 to 1.2 V, depending on the layer, so only the mean of many is a prediction. A state's shares are as the DFT code divides it among the atoms, and another division would give other shares.", "zero_of_the_shifts": "The blank only adds HfO₂ to HfO₂, which should shift nothing, yet its vacuum step lies 0.26 ± 0.05 V from that of the stack with no layer, for an unknown cause. So the zero of these shifts is unsure by about that much, and those from the blank were mostly more negative than the measured ones. This layer's mean shift is negative from the blank and positive from the stack with no layer, so the calculation doesn't show which way it moves a threshold.", "threshold_shift_of_all_cells_V": {"mean": -0.106, "standard_error": 0.074, "cells": 128, "mean_from_the_stack_with_no_layer": 0.158}, "r2SCAN": {"vacuum_step_hafnia_less_silica_eV": -2.199, "slab_gap_eV": 3.978, "highest_filled_state_shares": {"O": 0.96, "Si": 0.02, "Hf": 0.0, "Zr": 0.01, "B": 0.0}, "lowest_empty_state_shares": {"O": 0.39, "Si": 0.0, "Hf": 0.61, "Zr": 0.0, "B": 0.0}, "threshold_shift_V": 0.509, "largest_force_left_eV_per_angstrom": 0.068, "dopants": {"B": {"effective_coordination_number": 2.97, "oxygen_bond_angstrom": 1.369, "share_of_its_oxygens_on_Si": 0.0, "share_of_its_oxygens_on_Hf": 0.67}, "Zr": {"effective_coordination_number": 4.44, "oxygen_bond_angstrom": 2.03, "share_of_its_oxygens_on_Si": 0.46, "share_of_its_oxygens_on_Hf": 0.33}}, "Si_O_Si_bridges": 42, "oxygens_on_one_Si": 12, "O_O_bonds": 0}, "structure_from_the_learned_potentials": {"cell_angstrom": [10.5, 10.5, 29.0], "elements": "O O O O O O O O O Si O O Si Si O Si Si Si O O O O O O O Si O O O O O Si O O O O O O O O O O Si Si Si O Si O O O Si O O O Si Si O O Si Si Si O Si O Si Si O O Si O Si Si O Hf O O O O O O O Hf Hf O O O Hf Hf O Hf O O O Hf Hf O Hf O O O Hf O O O O O O Hf O O O O Hf O O Hf O Hf Hf O O O O Hf O Hf O O O O O Hf O Hf Hf O Hf Hf O Hf O Hf O O O O Zr Zr Zr O O O Zr B Zr B O O O O O O O O O O Zr", "tags": "10010001001010111010110111011000110111100011001000000010111011111011000022212112122111212112221111111212121121222111112212211211122222122122212211111111111111111111111", "positions_angstrom": [[1.577, 0.971, 10.488], [7.977, 2.748, 6.873], [0.426, 9.484, 7.455], [1.568, 5.625, 12.621], [2.584, 2.646, 5.745], [4.185, 0.449, 6.206], [9.515, 9.741, 5.268], [1.622, 5.715, 9.907], [2.039, 4.202, 7.771], [7.746, 1.691, 8.068], [9.557, 2.392, 15.026], [6.371, 1.012, 7.611], [2.589, 0.488, 9.341], [0.568, 9.525, 5.828], [3.92, 4.008, 15.165], [5.248, 4.794, 9.625], [1.106, 4.918, 11.247], [9.56, 9.828, 8.243], [7.793, 9.374, 11.288], [1.297, 8.131, 5.331], [8.249, 6.551, 10.039], [4.197, 0.622, 9.774], [8.597, 4.931, 5.631], [0.323, 0.143, 14.573], [7.548, 2.218, 9.564], [1.604, 1.989, 11.77], [0.085, 3.268, 6.243], [7.344, 3.802, 11.671], [5.538, 5.871, 10.77], [8.351, 9.051, 7.487], [9.152, 0.88, 8.073], [5.559, 10.349, 6.864], [7.108, 0.653, 18.036], [10.009, 4.722, 11.346], [2.138, 6.81, 7.507], [2.767, 9.33, 9.267], [9.631, 8.989, 9.669], [6.553, 9.628, 13.625], [1.78, 3.451, 11.123], [9.245, 4.48, 8.215], [2.243, 1.184, 7.897], [7.773, 6.522, 7.582], [8.761, 8.11, 10.763], [6.155, 8.049, 14.018], [9.147, 3.828, 6.707], [1.614, 5.299, 5.448], [6.62, 2.622, 10.841], [8.038, 7.598, 5.245], [1.598, 0.23, 5.495], [6.657, 4.666, 8.842], [1.607, 3.85, 6.253], [4.051, 5.562, 8.765], [10.165, 6.702, 6.611], [6.602, 9.758, 5.724], [7.336, 10.472, 12.392], [1.216, 6.734, 6.172], [2.831, 1.729, 12.776], [6.292, 7.253, 12.596], [4.403, 9.503, 9.47], [2.69, 1.112, 6.328], [5.151, 7.263, 11.422], [3.661, 7.255, 11.934], [9.91, 1.296, 13.884], [5.226, 8.597, 10.51], [0.784, 9.102, 14.488], [8.066, 5.465, 8.763], [5.168, 3.295, 10.306], [8.486, 0.654, 13.356], [8.619, 6.443, 6.209], [5.19, 9.317, 8.096], [2.451, 5.576, 8.519], [8.099, 9.102, 5.875], [5.655, 4.125, 21.937], [4.185, 7.625, 23.325], [2.889, 2.378, 23.7], [6.932, 2.495, 16.283], [5.332, 9.375, 23.75], [4.33, 9.391, 20.049], [4.705, 5.869, 16.535], [8.184, 4.126, 21.747], [8.41, 4.861, 14.198], [6.771, 5.875, 22.228], [1.52, 2.378, 22.225], [9.613, 2.492, 20.171], [9.777, 7.865, 18.243], [4.217, 5.942, 19.818], [1.522, 9.377, 22.222], [3.67, 7.954, 16.348], [0.083, 2.375, 23.751], [2.945, 0.394, 19.631], [3.167, 9.753, 17.577], [2.89, 9.38, 23.697], [2.888, 5.881, 23.698], [4.185, 0.625, 23.327], [8.425, 4.108, 19.592], [4.608, 7.934, 14.481], [2.897, 4.32, 19.616], [2.22, 8.767, 15.222], [1.417, 4.204, 18.225], [4.717, 1.06, 18.761], [5.647, 9.672, 18.502], [2.935, 7.627, 21.74], [1.758, 9.321, 20.098], [5.33, 5.874, 23.75], [3.112, 0.945, 15.807], [8.139, 5.878, 23.704], [1.99, 2.358, 20.089], [6.034, 2.539, 18.122], [0.405, 4.127, 21.938], [1.17, 8.612, 12.998], [0.406, 7.627, 21.937], [0.083, 9.377, 23.75], [9.436, 7.626, 23.33], [2.011, 1.192, 17.868], [9.588, 5.733, 19.617], [5.648, 5.875, 18.376], [4.528, 3.843, 18.487], [0.463, 6.105, 18.09], [4.184, 4.124, 23.328], [8.185, 0.626, 21.745], [7.319, 9.37, 19.948], [8.141, 2.378, 23.705], [8.186, 7.625, 21.746], [0.411, 2.283, 18.592], [1.715, 6.007, 20.078], [6.772, 2.377, 22.23], [4.705, 7.794, 18.202], [7.02, 2.458, 19.95], [7.025, 5.847, 20.102], [2.934, 0.627, 21.741], [5.657, 0.627, 21.938], [9.437, 0.625, 23.329], [0.406, 0.626, 21.934], [1.52, 5.878, 22.224], [3.08, 7.701, 19.606], [5.331, 2.376, 23.754], [6.773, 9.376, 22.227], [8.407, 0.757, 19.628], [5.659, 7.626, 21.937], [9.435, 4.126, 23.331], [8.14, 9.379, 23.703], [8.349, 7.45, 19.584], [2.932, 4.127, 21.743], [0.082, 5.877, 23.752], [9.606, 5.667, 16.648], [9.183, 7.359, 12.11], [6.854, 0.432, 15.646], [3.843, 2.13, 14.416], [8.7, 7.834, 16.294], [2.187, 7.182, 17.786], [5.527, 9.656, 16.463], [0.201, 1.875, 12.596], [2.464, 7.166, 13.434], [2.747, 0.433, 16.979], [8.559, 3.899, 15.921], [3.826, 5.263, 15.633], [7.086, 4.4, 17.977], [10.005, 0.486, 18.636], [9.361, 3.289, 17.827], [10.287, 8.036, 15.163], [2.842, 6.168, 15.269], [7.183, 7.354, 17.975], [6.517, 1.193, 11.683], [7.176, 7.406, 15.053], [8.371, 9.756, 16.051], [5.578, 1.419, 14.342], [8.443, 5.402, 12.287]]}, "structure_after_r2SCAN": {"cell_angstrom": [10.5, 10.5, 29.0], "elements": "O O O O O O O O O Si O O Si Si O Si Si Si O O O O O O O Si O O O O O Si O O O O O O O O O O Si Si Si O Si O O O Si O O O Si Si O O Si Si Si O Si O Si Si O O Si O Si Si O Hf O O O O O O O Hf Hf O O O Hf Hf O Hf O O O Hf Hf O Hf O O O Hf O O O O O O Hf O O O O Hf O O Hf O Hf Hf O O O O Hf O Hf O O O O O Hf O Hf Hf O Hf Hf O Hf O Hf O O O O Zr Zr Zr O O O Zr B Zr B O O O O O O O O O O Zr", "tags": "10010001001010111010110111011000110111100011001000000010111011111011000022212112122111212112221111111212121121222111112212211211122222122122212211111111111111111111111", "positions_angstrom": [[1.552, 1.037, 10.459], [7.977, 2.748, 6.873], [0.426, 9.484, 7.455], [1.49, 5.752, 12.593], [2.584, 2.646, 5.745], [4.185, 0.449, 6.206], [9.515, 9.741, 5.268], [1.604, 5.773, 9.885], [2.039, 4.202, 7.771], [7.746, 1.691, 8.068], [9.446, 2.605, 14.896], [6.371, 1.012, 7.611], [2.581, 0.516, 9.343], [0.568, 9.525, 5.828], [3.882, 4.245, 15.092], [5.251, 4.829, 9.62], [1.069, 5.003, 11.225], [9.56, 9.828, 8.243], [7.786, 9.443, 11.256], [1.297, 8.131, 5.331], [8.23, 6.585, 10.03], [4.19, 0.664, 9.751], [8.597, 4.931, 5.631], [0.255, 0.354, 14.484], [7.548, 2.249, 9.552], [1.534, 2.074, 11.716], [0.085, 3.268, 6.243], [7.328, 3.831, 11.649], [5.579, 5.925, 10.745], [8.351, 9.051, 7.487], [9.152, 0.88, 8.073], [5.559, 10.349, 6.864], [7.072, 0.974, 17.899], [9.972, 4.793, 11.312], [2.138, 6.81, 7.507], [2.76, 9.359, 9.293], [9.643, 9.005, 9.668], [6.485, 9.76, 13.554], [1.765, 3.546, 11.113], [9.245, 4.48, 8.215], [2.243, 1.184, 7.897], [7.773, 6.522, 7.582], [8.745, 8.164, 10.745], [6.068, 8.203, 13.964], [9.147, 3.828, 6.707], [1.614, 5.299, 5.448], [6.6, 2.666, 10.805], [8.038, 7.598, 5.245], [1.598, 0.23, 5.495], [6.657, 4.666, 8.842], [1.607, 3.85, 6.253], [4.051, 5.562, 8.765], [10.165, 6.702, 6.611], [6.602, 9.758, 5.724], [7.29, 10.554, 12.326], [1.216, 6.734, 6.172], [2.728, 1.802, 12.759], [6.242, 7.339, 12.587], [4.394, 9.545, 9.462], [2.69, 1.112, 6.328], [5.124, 7.303, 11.393], [3.622, 7.227, 11.862], [9.817, 1.479, 13.791], [5.213, 8.658, 10.522], [0.73, 9.322, 14.356], [8.066, 5.465, 8.763], [5.146, 3.341, 10.309], [8.393, 0.798, 13.307], [8.619, 6.443, 6.209], [5.19, 9.317, 8.096], [2.451, 5.576, 8.519], [8.099, 9.102, 5.875], [5.637, 4.466, 21.812], [4.167, 7.967, 23.2], [2.872, 2.72, 23.575], [6.857, 2.779, 16.145], [5.314, 9.716, 23.625], [4.308, 9.719, 19.918], [4.626, 6.136, 16.445], [8.167, 4.468, 21.622], [8.289, 5.102, 14.136], [6.754, 6.216, 22.103], [1.503, 2.72, 22.1], [9.588, 2.826, 20.066], [9.741, 8.162, 18.104], [4.177, 6.272, 19.702], [1.504, 9.718, 22.097], [3.593, 8.229, 16.242], [0.065, 2.716, 23.626], [2.928, 0.721, 19.514], [3.125, 10.04, 17.473], [2.872, 9.721, 23.572], [2.871, 6.223, 23.574], [4.167, 0.966, 23.202], [8.386, 4.429, 19.466], [4.502, 8.145, 14.367], [2.855, 4.65, 19.492], [2.128, 9.006, 15.149], [1.369, 4.511, 18.111], [4.675, 1.379, 18.609], [5.615, 9.983, 18.358], [2.917, 7.968, 21.615], [1.736, 9.654, 19.98], [5.312, 6.216, 23.625], [3.051, 1.216, 15.699], [8.121, 6.219, 23.579], [1.968, 2.691, 19.969], [5.978, 2.853, 17.985], [0.387, 4.469, 21.813], [1.17, 8.84, 12.871], [0.388, 7.969, 21.812], [0.066, 9.718, 23.625], [9.418, 7.968, 23.205], [1.957, 1.482, 17.759], [9.549, 6.046, 19.491], [5.607, 6.196, 18.261], [4.496, 4.162, 18.407], [0.418, 6.404, 17.964], [4.166, 4.466, 23.203], [8.167, 0.968, 21.62], [7.286, 9.697, 19.826], [8.123, 2.72, 23.58], [8.169, 7.967, 21.621], [0.37, 2.588, 18.49], [1.678, 6.341, 19.958], [6.754, 2.718, 22.105], [4.67, 8.105, 18.082], [6.977, 2.791, 19.817], [6.992, 6.167, 19.979], [2.917, 0.969, 21.616], [5.639, 0.968, 21.813], [9.42, 0.967, 23.204], [0.388, 0.968, 21.809], [1.502, 6.22, 22.099], [3.047, 8.032, 19.482], [5.314, 2.717, 23.63], [6.755, 9.718, 22.102], [8.352, 1.089, 19.497], [5.641, 7.967, 21.812], [9.417, 4.468, 23.206], [8.123, 9.721, 23.578], [8.322, 7.774, 19.455], [2.914, 4.468, 21.618], [0.064, 6.218, 23.627], [9.56, 5.938, 16.547], [9.17, 7.43, 12.094], [6.837, 0.697, 15.512], [3.806, 2.364, 14.304], [8.653, 8.067, 16.164], [2.151, 7.475, 17.674], [5.486, 9.96, 16.334], [0.092, 2.0, 12.473], [2.386, 7.33, 13.337], [2.69, 0.712, 16.876], [8.481, 4.149, 15.828], [3.755, 5.504, 15.554], [7.044, 4.71, 17.835], [9.956, 0.795, 18.54], [9.298, 3.556, 17.724], [10.201, 8.249, 14.967], [2.747, 6.383, 15.194], [7.146, 7.664, 17.874], [6.448, 1.236, 11.61], [7.046, 7.596, 15.054], [8.321, 9.986, 15.947], [5.531, 1.626, 14.214], [8.382, 5.495, 12.199]]}, "run_times": ["melt and quench of 2 cells with the learned potential PET-MAD, 64 runs (167 atoms): 2,121 to 6,222 s each on 4 vCPUs (AMD EPYC, Intel Xeon).", "r²SCAN relaxation, 128 runs (167 atoms): 126 to 1,137 s each on 16 vCPUs (AMD EPYC, Intel Xeon).", "HSE06 single point, 4 runs (167 atoms): 639 to 1,405 s each on 16 vCPUs (AMD EPYC, Intel Xeon)."]}